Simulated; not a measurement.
{"formula": "AgInS2", "space_group": "I-42d", "property": "point defect", "of": {"defect": "interstitial S"}, "method": {"name": "r²SCAN supercell at one k-point, searched from several starting structures in PBEsol, corrected for its size, and set against HSE06's band edges", "program": "VASP 6.6.1, with our DFT code for the band edges and the permittivity, and pydefect 0.10.1 for the correction", "known_error": "This sort of defect wasn't checked systematically, but donors' levels deeper than 0.1 eV were 0.4 eV from measured ones on average, and anion vacancies' 0.6 eV; formation energies were 0.5 eV off for Schottky and Frenkel pairs, nearly all in halides, and a like calculation of neutral oxygen vacancies was 0.8 eV off."}, "notes": ["Charges from +2 to −2 were calculated, in a supercell of 48 atoms whose images lie 10.9 Å apart. There, at one mean-value k-point, away from Γ, VASP relaxed 26 defect structures with PBEsol, and then, with r²SCAN, the best at each charge that the defect held. A relaxation stops, often at its first step in the second functional, once it is predicted to gain under 4 meV more in the first or 8 meV in the second, and that gain is counted. One that runs out of steps may have up to 50 meV left. The size correction (after Kumagai and Oba) uses a static permittivity of 9.5 to 10.1 by axis.", "Each charge's spin was chosen at a k-point that splits degenerate levels, and in PBEsol unless another came close there, so a higher one may be the true one. Only its likeliest places were calculated, so a lower one may have been missed. Only the nearest neighbours are listed, so longer bonds may be left out.", "The remaining notes are on the crystal's structure and ground state.", "r²SCAN puts Cu's and Ag's filled d levels too high, so such a compound's gap is typically 0.6 to 1.1 eV too narrow, and can close."], "caution": "Some of these results are doubtful; see the notes after them.", "values": {"stable_charges": null, "transition_levels": null, "formation_energy_with_fermi_level_at_valence_band_top_eV": null, "formation_energy_with_fermi_level_in_mid_gap_eV": null}, "structure": {"cell": {"a": 5.897, "c": 11.328}, "sites": [["Ag", "4a", 0, 0, 0], ["In", "4b", 0, 0, 0.5], ["S", "8d", 0.2618, 0.25, 0.125]], "relaxed_in": "r²SCAN", "starting_structure": "a measured one from the Crystallography Open Database"}, "ground_state": {"method": "r²SCAN", "program": "our DFT code", "energy_above_hull_meV_per_atom": 0, "magnetic_order": "none"}, "notes_on_the_results": {"notes": ["The band edges are HSE06's, by our DFT code, 1.5 eV apart. Aligned by the mean electrostatic potential, HSE06's valence-band top lies 0.47 eV below r²SCAN's, and its conduction-band bottom 0.18 eV above r²SCAN's, whose gap is 0.81 eV with the supercell's settings. Unless it is said below, a deep level stays put while those edges move, so its depth changes by that edge's shift.", "The defect's levels aren't settled, since at a charge of −2 the whole cell rearranged. Started from the same rearrangement, the perfect supercell gains nothing that matters in PBEsol, so the rearrangement is the defect's own, and reaches too far for this cell.", "The study goes on without counting those runs of the defect, so none of the numbers below is settled. That leaves no calculated state at a charge of −2, though one there may be stable. It may lie far lower, so any formation energy below may be far too high, and any charge beyond those that were calculated is a guess. As the Fermi level rises through the gap, the defect's charge goes from +1 to 0. (+1/0) lies 0.39 eV above the valence-band top and 1.07 eV below the conduction-band bottom.", "At a charge of 0, it has 1 S at 2.07 Å and 1 In at 2.43 Å, and one S atom has moved 0.8 Å away from it. At a charge of +1, with one unpaired electron and 46% of the atoms' spin on one S and one Ag, it has 1 S at 2.01 Å, and one S atom has moved 0.8 Å away from it.", "Formation energy, not settled: 1.35 eV with the Fermi level in mid-gap (0.96 eV at the valence-band top and 1.35 eV at the conduction-band bottom), under the conditions of growth that favour the defect most, with a chemical potential, counted from the element at 0 K, of 0.00 eV for S, in equilibrium with elemental S. Under the conditions that favour it least, it costs 0.69 eV more.", "At a charge of +1 the defect can capture an electron from the conduction-band bottom, which frees 1.07 eV. Its luminescence isn't settled, since its levels aren't, so these numbers are only for information. The atoms then rearrange, by 40.5 amu^½ Å in mass-weighted distance, and give 0.55 eV to phonons, so the emission peaks at 0.53 eV. Of that relaxation, 0.09 eV is the correction for the cell's size, mostly for the ions' polarisation beyond it. The motion and its forces are only those within the cell. An atom moves by 1.5 Å or more, so that distance is too long if a like site lies nearer. By the forces that set off that motion, the phonons' mean energy is 14 meV, and so the Huang–Rhys factor is 39. That makes the band 0.21 eV wide at half its height in the cold, and 0.40 eV at 300 K. The two states' parabolas cross 0.13 eV up, which is the classical barrier to capture without light. Any error in HSE06's gap passes into these energies.", "These further numbers aren't settled. A state at a charge of −2 isn't counted, since the whole cell rearranged. If it is counted, then by r²SCAN's own states, at +2, +1, 0, −1 and −2, the uncounted state at a charge of −2 misses being stable by 0.62 eV."]}, "run_times": {"this_property": ["Our DFT code, r²SCAN single point (8 atoms, 75 k-points): 8 s on 4 vCPUs (Intel Xeon).", "Our DFT code, HSE06 single point with band energies (8 atoms, 75 k-points, bands at 2 k-points): 42 s on 16 vCPUs (AMD EPYC).", "Our DFT code, r²SCAN single point with band energies (8 atoms, 5×5×5 k-mesh, bands at 4 k-points): 10 s on 4 vCPUs (AMD EPYC).", "Our DFT code, r²SCAN DFPT Γ-point phonons, permittivity and Born charges with their ground state (8 atoms, 147 k-points, further k-points of its own for the field's response): 46 s on 16 vCPUs (Intel Xeon).", "pydefect, finite-size charge corrections, 23 runs: 1 to 2 s each on 4 vCPUs, summing to 44 s.", "Its runs, timed or not, include those on the perfect crystal, and any on an element, but not those behind its hull of competing phases."]}}